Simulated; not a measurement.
{"formula": "CuMg2AlSe4", "space_group": "I-42m", "property": "point defect", "of": {"defect": "Be on Al's site"}, "method": {"name": "HSE06 supercell at one k-point, with the atoms held where r²SCAN left them after a search in PBEsol, and corrected for its size", "program": "VASP 6.6.1, with our DFT code for the band gap and the permittivities, and pydefect 0.10.1 for the correction", "known_error": "Only two deep acceptors' levels were checked, which were 0.06 and 0.13 eV deeper than measured."}, "notes": ["Charges from +1 to −1 were calculated, in a supercell of 48 atoms whose images lie 10.8 Å apart. There, at one mean-value k-point, away from Γ, VASP relaxed nine defect structures with PBEsol, and then, with r²SCAN, the best at each charge that the defect held. A relaxation stops, often at its first step in the second functional, once it is predicted to gain under 4 meV more in the first or 8 meV in the second, and that gain is counted. One that runs out of steps may have up to 50 meV left. The size correction (after Kumagai and Oba) uses a static permittivity of 7.5 to 7.7 by axis.", "Only the nearest neighbours are listed, so longer bonds may be left out.", "The remaining notes are on the crystal's structure and ground state.", "r²SCAN puts Cu's and Ag's filled d levels too high, so such a compound's gap is typically 0.6 to 1.1 eV too narrow, and can close."], "caution": "Some of these results are doubtful; see the notes after them.", "structure": {"cell": {"a": 5.767, "c": 11.493}, "sites": [["Cu", "2a", 0, 0, 0], ["Mg", "4d", 0, 0.5, 0.25], ["Al", "2b", 0, 0, 0.5], ["Se", "8i", 0.2457, 0.2457, 0.3844]], "relaxed_in": "r²SCAN", "starting_structure": "a calculated one from the Alexandria database"}, "values": {"host_band_gap_eV": 2.72, "stable_charges": [0, -1], "transition_levels": [{"charges": "0/-1", "above_valence_band_eV": 0.45, "below_conduction_band_eV": 2.27}]}, "ground_state": {"method": "r²SCAN", "program": "our DFT code", "energy_above_hull_meV_per_atom": 18, "magnetic_order": "none"}, "notes_on_the_results": {"notes": ["VASP then ran HSE06 on three of the defect's structures and on the perfect cell, with the atoms held. Those are the states that were stable in r²SCAN or might become so, and the hybrid hasn't tested any other charge. The valence-band top is the perfect cell's highest level, moved by r²SCAN's step from its k-point to the true top, and the gap of 2.7 eV is HSE06's by our DFT code.", "As the Fermi level rises through the gap, the defect's charge goes from 0 to −1. (0/−1) lies 0.45 eV above the valence-band top and 2.27 eV below the conduction-band bottom. No positive state was found to be stable in the gap.", "Counting from the valence-band top, the study from r²SCAN's energies, in the same gap, has (0/−1) at 0.91 eV.", "At a charge of −1, it has 4 Se at 2.26 Å, where Al had 4 Se at 2.40 Å. At a charge of 0, with one unpaired electron and 45% of the atoms' spin on one Cu, it has 4 Se at 2.25 to 2.31 Å, where Al had 4 Se at 2.40 Å.", "HSE06 often makes so wide a gap too narrow, by a few tenths of an eV or, in the widest, by over 2 eV, so levels may lie further from one edge or both than is given, and one just inside the true gap may be missed."]}, "run_times": {"this_property": ["Our DFT code, r²SCAN single point (8 atoms, 75 k-points): 10 s on 4 vCPUs (AMD EPYC).", "Our DFT code, HSE06 single point with band energies (8 atoms, 75 k-points, bands at 2 k-points): 40 s on 16 vCPUs (AMD EPYC).", "Our DFT code, r²SCAN single point with band energies (8 atoms, 5×5×5 k-mesh, bands at 4 k-points): 11 s on 4 vCPUs (AMD EPYC).", "Our DFT code, r²SCAN DFPT Γ-point phonons, permittivity and Born charges with their ground state (8 atoms, 75 k-points, further k-points of its own for the field's response): 34 s on 16 vCPUs (AMD EPYC).", "pydefect, finite-size charge corrections, 17 runs: 2 to 4 s each on 4 vCPUs, summing to 39 s.", "Its runs, timed or not, include those on the perfect crystal, and the semilocal search for the defect's structures."]}}